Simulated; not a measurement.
{"formula": "SrSi(PO4)2", "space_group": "C2/m", "property": "elastic stiffness", "method": {"name": "r²SCAN, from the stresses under strains of about 1% with the atoms relaxed, at 0 K", "program": "dft", "known_error": "In our tests of r²SCAN on semiconductors and insulators without moments, the bulk modulus was typically 6% from the measured one (167 crystals), and the shear modulus 4%, mostly too high (57)."}, "notes": ["The constants are the independent ones, in Voigt's notation, with x along a and y in the plane of a and b.", "The first three moduli are a polycrystal's, as Hill's means of Reuss's and Voigt's bounds, and they give the sound speeds and the Debye temperature. The hydrostatic bulk modulus is a single crystal's, in the limit of zero pressure. The minimum conductivity is Cahill's estimate of what vibrations alone would carry in the same solid fully disordered, at high temperature, and isn't the crystal's.", "An elastically stable crystal can still have unstable vibrations.", "The remaining notes are on the crystal's structure and ground state.", "The gap in r²SCAN is typically 20 to 30% too narrow, by our tests."], "structure": {"cell": {"a": 7.774, "b": 4.973, "c": 7.264, "beta": 94.26}, "sites": [["Sr", "2a", 0, 0, 0], ["Si", "2c", 0, 0, 0.5], ["P", "4i", 0.3654, 0, 0.7017], ["O", "4i", 0.2199, 0, 0.5502], ["O", "4i", 0.3135, 0, 0.8977], ["O", "8j", 0.0213, 0.2471, 0.3238]], "relaxed_in": "r²SCAN", "starting_structure": "a calculated one from the Open Quantum Materials Database"}, "values": {"bulk_modulus_GPa": 95.2, "shear_modulus_GPa": 69.0, "young_modulus_GPa": 167, "poisson_ratio": 0.21, "elastically_stable": true, "elastic_constants_GPa": {"C11": 159, "C12": 84.7, "C13": 30.2, "C22": 331, "C23": 51.0, "C33": 146, "C44": 66.0, "C55": 58.2, "C66": 82.3, "C15": -25.2, "C25": -18.0, "C35": -13.0, "C46": -12.9}, "density_g_per_cm3": 3.62, "hydrostatic_bulk_modulus_GPa": 83.0, "bulk_modulus_bounds_GPa": [83.0, 107], "shear_modulus_bounds_GPa": [65.5, 72.6], "universal_anisotropy_index": 0.84, "bulk_over_shear_modulus": 1.38, "young_moduli_along_x_y_z_GPa": [129, 277, 134], "linear_compressibilities_along_x_y_z_per_TPa": [5.27, 0.99, 5.78], "longitudinal_sound_speed_km_per_s": 7.19, "transverse_sound_speed_km_per_s": 4.36, "mean_sound_speed_km_per_s": 4.82, "debye_temperature_K": 633, "minimum_lattice_thermal_conductivity_W_per_m_K": 1.7}, "ground_state": {"method": "r²SCAN", "program": "dft", "energy_above_hull_meV_per_atom": 0, "magnetic_order": "none"}, "run_times": {"this_property": ["r²SCAN relaxation in a fixed cell for the elastic constants, 9 runs (12 atoms, 128 k-points): from 6 s (2 steps) to 13 s (6 steps) on 16 vCPUs (AMD EPYC), summing to 92 s."]}}